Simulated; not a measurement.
{"formula": "Y6WO12", "space_group": "R-3", "property": "point defect", "of": {"defect": "C on O's site", "site": ["O", "18f", 0.0374, 0.1824, 0.8878]}, "method": {"name": "HSE06 supercell at one k-point, with the atoms held where r²SCAN left them after a search in PBEsol, and corrected for its size", "program": "VASP 6.6.1, with our DFT code for the band gap and the permittivities, and pydefect 0.10.1 for the correction", "known_error": "Only two deep acceptors' levels were checked, which were 0.06 and 0.13 eV deeper than measured."}, "notes": ["In such a compound of W, HSE06's gap may be too wide as well as too narrow, and the levels' depths err with it.", "The remaining notes are on the crystal's structure and ground state.", "In a wide-gap oxide of Ti, V, Nb, Ta, Mo or W, the gap in r²SCAN is typically 0 to 15% below the measured edge of absorption, by our tests."], "caution": "Some of these results are doubtful; see the notes after them.", "values": {"host_band_gap_eV": 4.53, "stable_charges": [4, 3, -2], "further_charges_may_be_stable": true, "transition_levels": [{"charges": "+4/+3", "above_valence_band_eV": 2.77, "below_conduction_band_eV": 1.76}, {"charges": "+3/-2", "above_valence_band_eV": 2.84, "below_conduction_band_eV": 1.7}]}, "structure": {"cell": {"a": 9.762, "c": 9.324}, "sites": [["Y", "18f", 0.0419, 0.2545, 0.6439], ["W", "3a", 0, 0, 0], ["O", "18f", 0.0318, 0.2234, 0.4002], ["O", "18f", 0.0374, 0.1824, 0.8878]], "relaxed_in": "r²SCAN", "starting_structure": "a measured one from the Crystallography Open Database"}, "ground_state": {"method": "r²SCAN", "program": "our DFT code", "energy_above_hull_meV_per_atom": 0, "magnetic_order": "none"}, "notes_on_the_results": {"notes": ["Charges from +4 to −2 were calculated, in a supercell of 76 atoms whose images lie 9.8 Å apart. There, at one mean-value k-point, away from Γ, VASP relaxed 21 defect structures with PBEsol, and then, with r²SCAN, the best at each charge that the defect held. A relaxation stops, often at its first step in the second functional, once it is predicted to gain under 4 meV more in the first or 8 meV in the second, and that gain is counted. One that runs out of steps may have up to 50 meV left. The size correction (after Kumagai and Oba) uses a static permittivity of 17 to 25 by axis. Of two sites it is on the one that is lowest at a charge of −2, by 3.34 eV in PBEsol. Its other charges were started only there, and on another site its levels may differ.", "VASP then ran HSE06 on seven of the defect's structures and on the perfect cell, with the atoms held. Those are the states that were stable in r²SCAN or might become so, and the hybrid hasn't tested any other charge. The valence-band top is the perfect cell's highest level, moved by r²SCAN's step from its k-point to the true top, and the gap of 4.5 eV is HSE06's by our DFT code. These values leave out spin–orbit coupling, which narrows the ground state's gap by 0.09 eV.", "As the Fermi level rises through the gap, the defect's charge goes from +4 to +3, then −2. (+4/+3) lies 2.77 eV above the valence-band top and 1.76 eV below the conduction-band bottom. (+3/−2) lies 2.84 eV above the valence-band top and 1.70 eV below the conduction-band bottom. It takes more than one electron at once (negative U), and there the charge +2 lies 0.56 eV higher, +1 lies 0.27 eV higher, 0 lies 0.33 eV higher and −1 lies 0.61 eV higher.", "Counting from the valence-band top, the study from r²SCAN's energies, in the same gap, has (+4/−2) at 2.75 eV.", "At a charge of −2, it has 1 W at 1.79 Å and 2 Y at 2.38 to 2.47 Å, where O had 1 W at 1.94 Å and 2 Y at 2.37 to 2.42 Å. At a charge of +3, with one unpaired electron and 56% of the atoms' spin on one W, it has 2 O at 1.29 to 1.34 Å and 1 W at 2.00 Å, where O had 1 W at 1.94 Å and 2 Y at 2.37 to 2.42 Å (of which 2 Y are now 3.12 to 4.38 Å away), and lies 1.7 Å off the site, and one O atom has moved 1.3 Å towards the defect's site. At a charge of +4, it has 2 O at 1.26 to 1.30 Å and 1 W at 2.08 Å, where O had 1 W at 1.94 Å and 2 Y at 2.37 to 2.42 Å (of which 2 Y are now 3.18 to 4.45 Å away), and lies 1.8 Å off the site, and one O atom has moved 1.4 Å towards the defect's site.", "At a charge of +3, HSE06 leaves a force of 0.9 eV/Å, net of any in the perfect cell, on an atom, so that state might gain up to some tenths of an eV by relaxing.", "No charge more positive than +4 was calculated, though it may reach one, so a level may be missing. Only the nearest neighbours are listed, so longer bonds may be left out."]}, "run_times": {"this_property": ["Our DFT code, r²SCAN single point (19 atoms, 54 k-points): 8 s on 4 vCPUs (Intel Xeon).", "Our DFT code, HSE06 single point with band energies (19 atoms, 3×3×3 k-mesh, bands at 4 k-points): 59 s on 16 vCPUs (AMD EPYC).", "Our DFT code, r²SCAN single point with band energies (19 atoms, 100 k-points, bands at 4 k-points): 12 s on 4 vCPUs (AMD EPYC).", "Our DFT code, r²SCAN DFPT Γ-point phonons, permittivity and Born charges with their ground state (19 atoms, 54 k-points, further k-points of its own for the field's response): 30 s on 16 vCPUs (AMD EPYC).", "pydefect, finite-size charge corrections, 30 runs: 2 to 3 s each on 4 vCPUs, summing to 62 s.", "Its runs, timed or not, include those on the perfect crystal, and the semilocal search for the defect's structures."]}}